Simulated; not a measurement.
{"material": "Pb(111) on MgF₂(100) (rutile structure)", "family": "metal films on oxides and halides", "design": {"metal": "Pb(111)", "substrate": "MgF2(100)"}, "interface": "Pb(111) on MgF₂(100) (rutile structure)", "metal_structure": "fcc", "model": "A clean film on a clean face, at 0 K. It is strained to a common cell with at least six of its atoms to a layer, and never to a smaller one or a multiple of that, even where the two lattices match, so it usually meets the face at many different sites. The work of adhesion is the work to part them, or twice the metal's surface energy if that is less. The contact angle follows from it by the Young–Dupré equation.", "method": "r²SCAN+rVV10 with PAW, in the DFT code. The learned potential PET-MAD searched for the face's reconstruction and the film's placing, and DFT relaxed the lowest that it found, with the ceramic's lower half held and the film's outer layers rigid. There is no dipole correction. Each material's crystal, the ceramic's surface energy and the metal's were calculated once beforehand, and aren't among this design's timed runs. The crystals are from the DFT code, and a surface energy whose method isn't given above is from the DFT code.", "check_against_measurements": {"summary": "The work of adhesion was compared with published wetting, mostly read at second hand (Harding 1970, Ogino 1973, Li 1992, Gladkikh 2015, and others). Nearly all is of liquid drops, whose works were divided by 0.78, the median ratio of the liquids' measured tensions to the calculated surface energies. On 46 pairs, changes were 0.73 J/m² off, against 0.84 for predicting none, but changes of substrate alone were no better than predicting none, and Fe, Co and Ni on silica came out about 1 J/m² too low. So the least change is supported only for a change of metal. A single contact angle, fitted to all pairs, does better, at 0.60. Pairs that reacted in the laboratory were left out, though some are allowed here, such as Ti on MgO. The angle was not scored, and the height and the barrier are unchecked. Three pairs that were found later, on Y₂O₃ and BaTiO₃, were missed by 0.4 to 0.6 J/m², and leave those figures nearly as they are. Only 16 of the listed crystals were compared, so the rest are unchecked, as are films of Sb, Bi and compounds.", "properties": {"work of adhesion": {"bar": "missed, with an error in a change of 0.73 J/m² where at most 0.45 was allowed, and 73% of signs right where 80% were needed", "least_change_taken_as_resolved": "0.8 J/m²"}}, "failed": {"a work of adhesion's change between two substrates": "an error in a change of 0.68 J/m², against a bar of 0.45 and 0.60 for predicting no change"}}, "work_of_adhesion_J_per_m2": 0.23, "work_to_part_J_per_m2": 0.23, "work_to_part_before_sides_relax_J_per_m2": 0.24, "work_to_part_by_PET_MAD_J_per_m2": 0.14, "given_back_as_sides_relax_J_per_m2": {"film": 0.0, "ceramic": 0.01}, "contact_angle_degrees": 120, "metal_surface_energy_J_per_m2": 0.47, "ceramic_surface_energy_mean_of_both_faces_J_per_m2": 1.01, "first_layer_above_highest_ceramic_atom_angstrom": 2.98, "first_layer_to_nearest_ceramic_atom": {"Pb–F": {"least_angstrom": 3.03, "mean_angstrom": 3.28, "film_atoms": 8, "film_atoms_near_the_least": 6, "near_means_within_angstrom": 0.35}, "Pb–Mg": {"least_angstrom": 4.11, "mean_angstrom": 4.3, "film_atoms": 8, "film_atoms_near_the_least": 7, "near_means_within_angstrom": 0.35}}, "in_the_top_angstrom_of_a_cell_of_the_bare_face": "1 F and 1 Mg", "area_angstrom2": 83.9, "film_principal_strains": [0.0015, -0.0142], "angle_as_laid_between_film_shortest_in_plane_bond_and_face_shortest_repeat_degrees": 29.6, "k_mesh": [4, 2, 1], "electron_barrier_with_HSE06_edges_eV": 1.93, "ceramic_HSE06_gap_on_its_mesh_eV": 9.53, "barrier_range_over_the_middle_atoms_eV": 0.05, "barrier_definition": "The bulk's HSE06 conduction edge, lined up on the electrostatic potential at the slab's middle atoms, less the slab's r²SCAN+rVV10 Fermi level. The range is the span of those atoms' line-ups. That span is between single sites of a thin, relaxed slab, and isn't the mean's error. In 173 test designs the innermost atoms alone moved the mean by at most about 0.25 eV.", "structure_relaxed_by_PET_MAD": {"cell_angstrom": [[0.0, 6.076, 0.0], [-13.813, 0.0, 0.0], [0.0, 0.0, 31.812]], "elements": ["F", "F", "F", "F", "F", "F", "Mg", "Mg", "Mg", "Mg", "Mg", "Mg", "F", "F", "F", "F", "F", "F", "F", "F", "F", "F", "F", "F", "Mg", "Mg", "Mg", "Mg", "Mg", "Mg", "F", "F", "F", "F", "F", "F", "F", "F", "F", "F", "F", "F", "Mg", "Mg", "Mg", "Mg", "Mg", "Mg", "F", "F", "F", "F", "F", "F", "F", "F", "F", "F", "F", "F", "Mg", "Mg", "Mg", "Mg", "Mg", "Mg", "F", "F", "F", "F", "F", "F", "Pb", "Pb", "Pb", "Pb", "Pb", "Pb", "Pb", "Pb", "Pb", "Pb", "Pb", "Pb", "Pb", "Pb", "Pb", "Pb", "Pb", "Pb", "Pb", "Pb", "Pb", "Pb", "Pb", "Pb", "Pb", "Pb", "Pb", "Pb", "Pb", "Pb", "Pb", "Pb"], "positions_angstrom": [[-2.977, 6.073, 5.5], [-7.582, 6.073, 5.5], [-12.186, 6.073, 5.5], [-2.977, 3.035, 5.5], [-7.582, 3.035, 5.5], [-12.186, 3.035, 5.5], [-2.367, 1.516, 6.459], [-6.971, 1.516, 6.459], [-11.575, 1.516, 6.459], [-2.367, 4.554, 6.459], [-6.971, 4.554, 6.459], [-11.575, 4.554, 6.459], [-1.298, 6.074, 7.314], [-5.902, 6.074, 7.314], [-10.506, 6.074, 7.314], [-1.298, 3.036, 7.314], [-5.902, 3.036, 7.314], [-10.506, 3.036, 7.314], [-3.661, 1.518, 7.907], [-8.266, 1.518, 7.907], [-12.87, 1.518, 7.907], [-3.661, 4.556, 7.907], [-8.266, 4.556, 7.907], [-12.87, 4.556, 7.907], [-13.811, 6.076, 8.783], [-4.603, 6.076, 8.783], [-9.207, 6.076, 8.783], [-13.811, 3.037, 8.783], [-4.603, 3.037, 8.783], [-9.207, 3.037, 8.783], [-0.908, 1.519, 9.692], [-5.513, 1.519, 9.692], [-10.117, 1.519, 9.692], [-0.908, 4.557, 9.692], [-5.513, 4.557, 9.692], [-10.117, 4.557, 9.692], [-3.24, -0.003, 10.248], [-7.845, -0.001, 10.25], [-12.449, -0.0, 10.25], [-3.241, 3.038, 10.249], [-7.845, 3.036, 10.25], [-12.448, 3.036, 10.249], [-2.289, 1.518, 11.084], [-6.893, 1.518, 11.088], [-11.498, 1.518, 11.088], [-2.29, 4.556, 11.086], [-6.894, 4.556, 11.088], [-11.497, 4.556, 11.086], [-1.336, 6.074, 11.991], [-5.94, 6.075, 11.995], [-10.546, 6.074, 11.996], [-1.337, 3.036, 11.993], [-5.939, 3.036, 11.997], [-10.543, 3.037, 11.996], [-3.561, 1.516, 12.607], [-8.164, 1.517, 12.62], [-12.768, 1.519, 12.62], [-3.558, 4.555, 12.62], [-8.166, 4.555, 12.615], [-12.771, 4.554, 12.61], [-0.032, 6.073, 13.415], [-4.635, 6.076, 13.418], [-9.241, 6.075, 13.421], [-0.035, 3.04, 13.419], [-4.63, 3.034, 13.421], [-9.24, 3.036, 13.423], [-0.636, 1.516, 14.439], [-5.208, 1.517, 14.452], [-9.842, 1.516, 14.446], [-0.622, 4.557, 14.444], [-5.235, 4.554, 14.443], [-9.825, 4.554, 14.451], [-9.194, 10.378, 17.559], [-7.46, 7.35, 17.601], [-12.638, 10.372, 17.6], [-10.913, 7.338, 17.531], [-16.102, 10.359, 17.561], [-14.372, 7.333, 17.518], [-19.552, 10.381, 17.508], [-17.82, 7.33, 17.584], [-9.212, 6.291, 20.339], [-7.475, 9.332, 20.341], [-12.658, 6.292, 20.33], [-10.93, 9.321, 20.338], [-16.105, 6.283, 20.333], [-14.39, 9.322, 20.331], [-19.563, 6.284, 20.337], [-17.842, 9.329, 20.328], [-9.212, 8.213, 23.452], [-7.485, 5.175, 23.452], [-12.665, 8.213, 23.452], [-10.938, 5.175, 23.452], [-16.118, 8.213, 23.452], [-14.391, 5.175, 23.452], [-19.571, 8.213, 23.452], [-17.845, 5.175, 23.452], [-9.212, 10.238, 26.312], [-7.485, 7.2, 26.312], [-12.665, 10.238, 26.312], [-10.938, 7.2, 26.312], [-16.118, 10.238, 26.312], [-14.391, 7.2, 26.312], [-19.571, 10.238, 26.312], [-17.845, 7.2, 26.312]]}, "structure_relaxed_by_DFT": {"cell_angstrom": [[0.0, 6.076, 0.0], [-13.813, 0.0, 0.0], [0.0, 0.0, 31.812]], "elements": ["F", "F", "F", "F", "F", "F", "Mg", "Mg", "Mg", "Mg", "Mg", "Mg", "F", "F", "F", "F", "F", "F", "F", "F", "F", "F", "F", "F", "Mg", "Mg", "Mg", "Mg", "Mg", "Mg", "F", "F", "F", "F", "F", "F", "F", "F", "F", "F", "F", "F", "Mg", "Mg", "Mg", "Mg", "Mg", "Mg", "F", "F", "F", "F", "F", "F", "F", "F", "F", "F", "F", "F", "Mg", "Mg", "Mg", "Mg", "Mg", "Mg", "F", "F", "F", "F", "F", "F", "Pb", "Pb", "Pb", "Pb", "Pb", "Pb", "Pb", "Pb", "Pb", "Pb", "Pb", "Pb", "Pb", "Pb", "Pb", "Pb", "Pb", "Pb", "Pb", "Pb", "Pb", "Pb", "Pb", "Pb", "Pb", "Pb", "Pb", "Pb", "Pb", "Pb", "Pb", "Pb"], "positions_angstrom": [[-2.977, 6.073, 5.5], [-7.582, 6.073, 5.5], [-12.186, 6.073, 5.5], [-2.977, 3.035, 5.5], [-7.582, 3.035, 5.5], [-12.186, 3.035, 5.5], [-2.367, 1.516, 6.459], [-6.971, 1.516, 6.459], [-11.575, 1.516, 6.459], [-2.367, 4.554, 6.459], [-6.971, 4.554, 6.459], [-11.575, 4.554, 6.459], [-1.298, 6.074, 7.314], [-5.902, 6.074, 7.314], [-10.506, 6.074, 7.314], [-1.298, 3.036, 7.314], [-5.902, 3.036, 7.314], [-10.506, 3.036, 7.314], [-3.661, 1.518, 7.907], [-8.266, 1.518, 7.907], [-12.87, 1.518, 7.907], [-3.661, 4.556, 7.907], [-8.266, 4.556, 7.907], [-12.87, 4.556, 7.907], [-13.811, 6.076, 8.783], [-4.603, 6.076, 8.783], [-9.207, 6.076, 8.783], [-13.811, 3.037, 8.783], [-4.603, 3.037, 8.783], [-9.207, 3.037, 8.783], [-0.908, 1.519, 9.692], [-5.513, 1.519, 9.692], [-10.117, 1.519, 9.692], [-0.908, 4.557, 9.692], [-5.513, 4.557, 9.692], [-10.117, 4.557, 9.692], [-3.226, -0.002, 10.212], [-7.83, -0.002, 10.213], [-12.435, -0.002, 10.213], [-3.226, 3.037, 10.213], [-7.83, 3.037, 10.213], [-12.435, 3.036, 10.213], [-2.292, 1.517, 11.101], [-6.897, 1.517, 11.102], [-11.502, 1.517, 11.102], [-2.293, 4.555, 11.102], [-6.897, 4.556, 11.102], [-11.501, 4.555, 11.101], [-1.334, 6.074, 11.95], [-5.939, 6.074, 11.953], [-10.543, 6.075, 11.952], [-1.334, 3.036, 11.952], [-5.938, 3.036, 11.951], [-10.543, 3.036, 11.951], [-3.576, 1.515, 12.59], [-8.182, 1.516, 12.59], [-12.785, 1.516, 12.593], [-3.577, 4.555, 12.592], [-8.18, 4.554, 12.592], [-12.786, 4.554, 12.59], [-0.052, 6.07, 13.409], [-4.656, 6.074, 13.413], [-9.259, 6.073, 13.412], [-0.052, 3.036, 13.414], [-4.654, 3.032, 13.409], [-9.261, 3.034, 13.411], [-0.74, 1.514, 14.328], [-5.341, 1.517, 14.332], [-9.944, 1.514, 14.335], [-0.737, 4.555, 14.334], [-5.341, 4.552, 14.331], [-9.949, 4.554, 14.329], [-9.199, 10.306, 17.34], [-7.472, 7.267, 17.3], [-12.644, 10.306, 17.313], [-10.943, 7.265, 17.302], [-16.115, 10.304, 17.293], [-14.389, 7.267, 17.34], [-19.575, 10.303, 17.323], [-17.825, 7.269, 17.326], [-9.199, 6.287, 20.042], [-7.478, 9.311, 20.062], [-12.653, 6.276, 20.055], [-10.937, 9.315, 20.054], [-16.117, 6.272, 20.06], [-14.384, 9.327, 20.044], [-19.568, 6.284, 20.048], [-17.83, 9.319, 20.046], [-9.205, 8.315, 22.987], [-7.478, 5.277, 22.987], [-12.658, 8.315, 22.987], [-10.931, 5.277, 22.987], [-16.111, 8.315, 22.987], [-14.384, 5.277, 22.987], [-19.564, 8.315, 22.987], [-17.838, 5.277, 22.987], [-9.205, 10.34, 25.847], [-7.478, 7.302, 25.847], [-12.658, 10.34, 25.847], [-10.931, 7.302, 25.847], [-16.111, 10.34, 25.847], [-14.384, 7.302, 25.847], [-19.564, 10.34, 25.847], [-17.838, 7.302, 25.847]]}, "run_times": ["search of a film's placings with PET-MAD (104 atoms): 54 s on 16 vCPUs (AMD EPYC).", "r²SCAN+rVV10 relaxation of a slab, 5 runs (32 to 104 atoms): 31 to 276 s each on 16 vCPUs (AMD EPYC, Intel Xeon).", "r²SCAN+rVV10 relaxation of a joined cell (104 atoms): 372 s on 16 vCPUs (AMD EPYC).", "r²SCAN+rVV10 relaxation of a bare slab, 2 runs (72 atoms): 34 to 60 s each on 16 vCPUs (AMD EPYC).", "r²SCAN+rVV10 relaxation of a bare film in the DFT code, 2 runs (32 atoms): 54 to 82 s each on 16 vCPUs (AMD EPYC).", "r²SCAN+rVV10 single point of a crystal (6 atoms): 4 s on 16 vCPUs (Intel Xeon).", "HSE06 single point of a crystal (6 atoms): 15 s on 16 vCPUs (Intel Xeon).", "r²SCAN+rVV10 single point of a joined cell (104 atoms): 93 s on 16 vCPUs (Intel Xeon)."]}